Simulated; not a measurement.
{"material": "4 layers of GaSe, stacked as AbbA BccB CaaC AccA", "series": ["4 layers of GaSe: the stacking changes"], "method": "Plane-wave PAW DFT in VASP, with static nuclei and a dipole correction, for a free-standing stack. It's relaxed in r²SCAN+rVV10 at 480 eV and 12×12 k-points, and again in each of rev-vdW-DF2, optB86b-vdW and LDA, on that method's own lattice. The lattice is the lone layer's. HSE06-D3(BJ) gives single points on the r²SCAN+rVV10 structures, at 350 eV and 6×6 k-points. Levels are generalised Kohn–Sham ones, on the mesh and the lines of symmetry, or for HSE06 on its mesh and at the main method's edges and valleys. Spin–orbit coupling is left out unless it's named, and starts with spin were tried in r²SCAN+rVV10. Each layer's type of structure is assumed, and it may never have been made in that form. The stacking is chosen, and keeps its threefold symmetry. It needn't be the lowest. The FFT grids are set by hand, so that compared runs share them, and VASP warns wherever one is under its accurate size.", "definitions": "A stacking's letters are its planes' sites from the bottom, with capitals for the anions and a space between layers. Two layers are parallel if the sites run the same way from the first plane of each to its second. The binding energy is against the layers alone on the same lattice, per area of one interface, and a spacing is between the facing planes of atoms. The potential's step is the electrostatic potential in the vacuum above less that below, and so is positive where the dipole points up. An electron's vacuum level is that much higher below than above. The polarisation is the dipole per area, which is ε₀ times the step. The moved electrons are those that cross the middle of a gap as the layers are put together.", "known_errors": ["Against measurements, r²SCAN+rVV10's mean absolute error, as a share of their mean, is 16% for the steps of BN's and four dichalcogenides' parallel stacks of 2 to 6 layers (chiefly Wang et al., arXiv:2108.07659, and Cao et al., arXiv:2407.20303; 14 values, mostly too low; 18% in changes between like cases, with 13 of 16 the right way; mark met); 0.3% for hexagonal layers' lattice constants, against their bulk crystals' (11 values, mostly too high; 2.2% in changes between like cases, with 53 of 53 the right way; mark met); 1.6% for the distances between layers' middles, against their bulk crystals' (13 values, mostly too high; 3.4% in changes between like cases, with 67 of 67 the right way; mark met). The marks are our own, and were set beforehand.", "r²SCAN+rVV10's steps are 10% off measured ones in bilayers and 20% in thicker stacks, for BN and dichalcogenides. It puts MoS₂'s above those of WS₂, MoSe₂ and WSe₂, where the one study of all four puts it lowest.", "The LDA has no long-range dispersion. Its binding energies in an early sample of bilayers differ from r²SCAN+rVV10's by 34% (144 cases, mostly below, and 50% at worst).", "Band edges and gaps weren't checked against measurements. These methods' gaps, HSE06's included, are usually under a free layer's quasiparticle gap."], "layers": [{"layer": "GaSe", "structure": "of GaSe's type", "r²SCAN+rVV10": {"own_lattice_constant_A": 3.751, "strain_percent": 0.0, "size_of_its_own_step_V": 0.0}}], "each_layer_against_the_one_below": ["parallel", "parallel", "antiparallel"], "lattice_constant_A": {"r²SCAN+rVV10": 3.751, "rev-vdW-DF2": 3.783, "optB86b-vdW": 3.773, "LDA": 3.706}, "binding_energy_meV_per_A2": {"r²SCAN+rVV10": 15.02, "LDA": 8.85}, "spacings_from_the_bottom_A": {"r²SCAN+rVV10": [3.309, 3.302, 3.333], "rev-vdW-DF2": [3.214, 3.211, 3.255], "optB86b-vdW": [3.212, 3.208, 3.244], "LDA": [3.097, 3.096, 3.144]}, "potential's_step_mV": {"r²SCAN+rVV10": -35.7, "rev-vdW-DF2": -46.9, "optB86b-vdW": -47.2, "LDA": -60.9, "HSE06-D3(BJ)": -31.5}, "methods_agree_on_its_sign": "yes", "polarisation_pC_per_m": {"r²SCAN+rVV10": -0.316, "rev-vdW-DF2": -0.415, "optB86b-vdW": -0.418, "LDA": -0.539, "HSE06-D3(BJ)": -0.279}, "rise_of_the_mean_potential_at_the_atoms_from_each_layer_to_the_next_mV": {"r²SCAN+rVV10": [-10.7, -18.2, -7.0], "rev-vdW-DF2": [-12.1, -24.5, -11.2], "rev-vdW-DF2 with spin–orbit coupling": [-12.0, -24.6, -11.2], "optB86b-vdW": [-12.4, -23.6, -10.9], "LDA": [-21.2, -31.3, -9.2], "HSE06": [-7.4, -16.0, -8.2]}, "electrons_moved_up_across_each_gap_1e12_per_cm2": {"r²SCAN+rVV10": [0.6, 0.64, 0.02]}, "gap_eV": {"r²SCAN+rVV10": 1.714, "rev-vdW-DF2": 1.028, "rev-vdW-DF2 with spin–orbit coupling": 1.009, "optB86b-vdW": 1.112, "LDA": 1.196, "HSE06": 2.127}, "valence_and_conduction_edges_against_the_vacuum_above_eV": {"r²SCAN+rVV10": [-5.507, -3.794], "rev-vdW-DF2": [-5.448, -4.421], "rev-vdW-DF2 with spin–orbit coupling": [-5.425, -4.416], "optB86b-vdW": [-5.415, -4.303], "LDA": [-5.353, -4.158], "HSE06": [-5.741, -3.615]}, "their_places": {"r²SCAN+rVV10": ["0.07 of the way from Γ to K, with 14%, 36%, 36% and 14% on the layers from the bottom", "Γ, with 21%, 33%, 29% and 17% on the layers from the bottom"], "rev-vdW-DF2 with spin–orbit coupling": ["0.11 of the way from Γ to K, with 14%, 35%, 36% and 15% on the layers from the bottom", "Γ, with 23%, 30%, 28% and 19% on the layers from the bottom"], "HSE06": ["0.08 of the way from Γ to M, with 13%, 36%, 37% and 14% on the layers from the bottom", "Γ, with 21%, 32%, 30% and 17% on the layers from the bottom"]}, "r²SCAN+rVV10_structure": {"cell_A": [[3.2484, -1.8754, 0.0], [3.2484, 1.8754, 0.0], [0.0, 0.0, 43.0]], "fractional_positions": {"Se": "0.0000 0.0000 0.1632; 0.0000 0.0000 0.2739; 0.3333 0.3333 0.3508; 0.3333 0.3333 0.4615; 0.6667 0.6667 0.5383; 0.6667 0.6667 0.6489; 0.0000 0.0000 0.7264; 0.0000 0.0000 0.8371", "Ga": "0.3333 0.3333 0.1903; 0.3333 0.3333 0.2468; 0.6667 0.6667 0.3779; 0.6667 0.6667 0.4344; 0.0000 0.0000 0.5653; 0.0000 0.0000 0.6219; 0.6667 0.6667 0.7535; 0.6667 0.6667 0.8100"}}, "run_times": ["r²SCAN+rVV10 relaxation in VASP, 2 runs (4 atoms): 342 to 407 s each on 8 vCPUs (AMD EPYC).", "r²SCAN+rVV10 relaxation in VASP (16 atoms): 2,051 s on 32 vCPUs (Intel Xeon).", "r²SCAN+rVV10 relaxation in VASP (4 atoms): 218 s on 16 vCPUs (AMD EPYC).", "r²SCAN+rVV10 single point and bands in VASP (16 atoms): 852 s on 32 vCPUs (Intel Xeon).", "rev-vdW-DF2 relaxation in VASP, 2 runs (4 atoms): 113 to 240 s each on 8 vCPUs (Intel Xeon).", "rev-vdW-DF2 relaxation in VASP (16 atoms): 1,038 s on 16 vCPUs (AMD EPYC).", "rev-vdW-DF2 single point and bands in VASP (16 atoms): 308 s on 32 vCPUs (AMD EPYC).", "rev-vdW-DF2 single point and bands with spin–orbit coupling in VASP (16 atoms): 2,314 s on 32 vCPUs (AMD EPYC).", "optB86b-vdW relaxation in VASP, 2 runs (4 atoms): 100 to 213 s each on 8 vCPUs (AMD EPYC, Intel Xeon).", "optB86b-vdW relaxation in VASP (16 atoms): 1,932 s on 16 vCPUs (AMD EPYC).", "optB86b-vdW single point and bands in VASP (16 atoms): 300 s on 32 vCPUs (AMD EPYC).", "LDA relaxation in VASP, 2 runs (4 atoms): 64 to 106 s each on 8 vCPUs (AMD EPYC, Intel Xeon).", "LDA relaxation in VASP (16 atoms): 1,041 s on 16 vCPUs (AMD EPYC).", "LDA single point and bands in VASP (16 atoms): 295 s on 32 vCPUs (AMD EPYC).", "r²SCAN+rVV10 single points with spin in VASP (16 atoms): 1,581 s on 32 vCPUs (AMD EPYC).", "r²SCAN+rVV10 single points of the layers, together and alone, in VASP (16 atoms): 829 s on 32 vCPUs (AMD EPYC).", "HSE06-D3(BJ) single point in VASP (16 atoms): 2,134 s on 32 vCPUs (AMD EPYC)."]}